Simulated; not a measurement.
{"formula": "Li2TiO3", "space_group": "C2/c", "property": "Seebeck coefficient against doping and temperature", "of": {"carriers": "holes"}, "method": {"name": "Boltzmann equation at a constant relaxation time, on r²SCAN's bands with spin–orbit coupling", "program": "The DFT code and BoltzTraP2 26.3.1", "known_error": "In our only tests with gaps over 1 eV in r²SCAN, on three oxides and TiCoSb, whose gaps reach 2.2 eV, it fell short of all 14 measured coefficients, typically by a third. Our checks add no k-points between the lines that a note describes, so a value can occasionally be off by several times what they show, above all where many bands cross near an edge, as in a supercell."}, "notes": ["Each mass is that of one parabolic band with as many holes and the same conductivity or Seebeck coefficient.", "The values without an axis are for grains of all orientations side by side. In so low a symmetry the axes are the conductivity's principal ones, which are found anew at each doping and temperature.", "While one sign of carrier conducts, the coefficient depends on how the relaxation time changes with energy, and not on its length. The second set of values has scattering in proportion to the density of states, which in doped crystals missed measurements by more, nearly always falling short, and sometimes had the wrong sign.", "Doping only moves the Fermi level in the static crystal's bands, which is crude at 10²¹ per cm³. Phonon drag and polarons are left out, and whether the crystal can be so doped or so heated isn't calculated.", "The remaining notes are on the crystal's structure and ground state.", "In a wide-gap oxide of Ti, V, Nb, Ta, Mo or W, the gap in r²SCAN is typically 0 to 15% below the measured edge of absorption, by our tests."], "caution": "Some of these results are doubtful; see the notes after them.", "structure": {"cell": {"a": 5.047, "b": 8.761, "c": 9.694, "beta": 100.23}, "sites": [["Li", "4c", 0.25, 0.25, 0], ["Li", "4e", 0, 0.5842, 0.25], ["Li", "8f", 0.2396, 0.4203, 0.4995], ["Ti", "4e", 0, 0.2494, 0.25], ["Ti", "4e", 0, 0.9172, 0.25], ["O", "8f", 0.1057, 0.0842, 0.1365], ["O", "8f", 0.1389, 0.406, 0.1341], ["O", "8f", 0.1401, 0.2371, 0.6364]], "relaxed_in": "r²SCAN", "starting_structure": "a measured one from the Crystallography Open Database"}, "values": {"net_doping_per_cm3": [1e+18, 1e+19, 1e+20, 1e+21], "seebeck_coefficient_microvolt_per_K": {"300 K": [712, 514, 317, 135], "600 K": [801, 603, 405, 215], "900 K": [852, 654, 456, 261]}, "seebeck_coefficient_with_scattering_by_density_of_states_microvolt_per_K": {"300 K": [673, 475, 278, 94], "600 K": [749, 551, 353, 161], "900 K": [800, 602, 404, 210]}, "seebeck_coefficient_by_axis_microvolt_per_K": {"best conducting": {"300 K": [701, 503, 305, 118], "600 K": [775, 576, 378, 185], "900 K": [820, 621, 423, 228]}, "second": {"300 K": [725, 527, 331, 156], "600 K": [828, 630, 432, 241], "900 K": [876, 678, 480, 284]}, "third": {"300 K": [729, 531, 334, 151], "600 K": [824, 626, 428, 237], "900 K": [875, 677, 479, 283]}}, "conductivity_over_relaxation_time_1e18_per_ohm_m_s": {"300 K": [0.014, 0.14, 1.4, 13], "600 K": [0.011, 0.11, 1.1, 11], "900 K": [0.0093, 0.093, 0.92, 8.8]}, "conductivity_over_relaxation_time_by_axis_1e18_per_ohm_m_s": {"best conducting": {"300 K": [0.024, 0.24, 2.3, 20], "600 K": [0.016, 0.16, 1.6, 14], "900 K": [0.012, 0.12, 1.2, 11]}, "second": {"300 K": [0.0095, 0.095, 0.95, 9.1], "600 K": [0.009, 0.09, 0.9, 8.9], "900 K": [0.0084, 0.084, 0.84, 8.2]}, "third": {"300 K": [0.0091, 0.091, 0.91, 8.9], "600 K": [0.0085, 0.085, 0.85, 8.4], "900 K": [0.0078, 0.078, 0.78, 7.7]}}, "fermi_level_below_the_valence_band_top_eV": {"300 K": [-0.15, -0.09, -0.03, 0.05], "600 K": [-0.37, -0.25, -0.13, 0.01], "900 K": [-0.6, -0.42, -0.24, -0.05]}, "conductivity_mass_in_electron_masses": {"300 K": [2.0, 2.0, 2.0, 2.2], "600 K": [2.5, 2.5, 2.5, 2.7], "900 K": [3.0, 3.0, 3.1, 3.2]}, "seebeck_mass_in_electron_masses": {"300 K": [5.5, 5.5, 5.4, 5.3], "600 K": [5.4, 5.4, 5.4, 5.4], "900 K": [5.4, 5.4, 5.4, 5.4]}, "highest_power_factor_over_relaxation_time_1e10_W_per_m_K2_s": {"300 K": 23, "600 K": 49, "900 K": 60}, "doping_at_that_power_factor_per_cm3": {"300 K": 7e+20, "600 K": 1e+21, "900 K": 1e+21}, "seebeck_coefficient_at_that_power_factor_microvolt_per_K": {"300 K": 156, "600 K": 215, "900 K": 261}, "gap_of_these_bands_eV": 3.56}, "ground_state": {"method": "r²SCAN", "program": "dft", "energy_above_hull_meV_per_atom": 0, "magnetic_order": "none"}, "notes_on_the_results": {"notes": ["The bands have a gap of 3.56 eV, against a gap of 3.56 eV without spin–orbit coupling.", "Within 0.3 eV of their top, the valence bands have maxima at a point near k = (0, 0.45, 0) (one valley), at Γ (one valley, 0.03 eV lower), at Γ (one valley, 0.05 eV lower), at the zone-boundary point k = (0, 0, 0.5) (one valley, 0.10 eV lower) and further off at other points. Here k is in the reciprocal axes of the conventional cell. Valleys with a barrier of under 15 meV between them count as one. Where two bands cross, the interpolation can make the crossing look like a valley.", "The sums count the calculated bands' states within 1.2 eV of the band edges, with BoltzTraP2's limit on the Fermi function's argument (fd._FD_XMAX) set to 60. For the second set, our script finds the mean squared velocity at each energy in bins of 0.005 meV, on up to eight randomly shifted k-meshes.", "BoltzTraP2 interpolated the bands from 2,680 k-points that symmetry leaves distinct, and misses further points near the edges by about 1 meV. The crystal's lattice planes lie up to 9.5 Å apart, so each k-point near a band edge was put on a line of 16 across the zone, at right angles to those planes. As a check, the sums were repeated with lines of half as many, and with a Fourier series that is smoother from one line to the next, each time with other random shifts. That changes the given tables of Seebeck coefficients and conductivities by 3% or less, with a coefficient's size taken as at least 86 μV/K and at most 500.", "The highest power factor is sought among the dopings of 10¹⁷ to 10²¹ per cm³ that give the coefficient the carriers' own sign, and leave the Fermi level within 0.5 eV of the gap. At 600 and 900 K it is still rising at one of those limits."]}, "run_times": {"this_property": ["r²SCAN+SOC single point with band energies, 2 runs (24 atoms, 50 k-points): 27 s (bands at 72 k-points) and 50 s (bands at 199 k-points) on 16 vCPUs (AMD EPYC).", "r²SCAN+SOC single point with band energies, 11 runs (24 atoms, 50 k-points): from 47 s to 2.9 min (both of those: bands at 223 k-points) on 16 vCPUs (Intel Xeon), summing to 21 min.", "BoltzTraP2, band interpolation and Boltzmann transport, 3 runs (24 atoms, 26 bands): from 33 s (1,344 irreducible k-points) to 73 s (2,680 irreducible k-points) on 4 vCPUs, summing to 2.9 min.", "BoltzTraP2, band interpolation and search for valleys (24 atoms, 26 bands, 231 irreducible k-points): 2 s on 4 vCPUs (Intel Xeon).", "Together these used 6.2 vCPU-hours."]}}